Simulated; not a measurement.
{"formula": "Cu3Ti4O12", "space_group": "Im-3", "property": "magnetic ground state among collinear orders", "method": {"name": "r²SCAN", "program": "dft", "known_error": "On oxides and halides that come out as metals without a U in our tests, it told rightly whether a magnet has a net moment or is an antiferromagnet in 25 of 44, and gave moments to 32 of 38 that have no magnetic order. Its competing phases and elements may have used one too. Put on one zero, their energies agreed within 0.13 meV per atom in nine of ten, but about one magnetic run in fifty ended in another state."}, "notes": ["The moments are spins alone, and a site's is that within a sphere whose radius is about 0.4 of its atom's shortest bond.", "The polarisation is averaged over about 0.1 eV.", "Without a U, r²SCAN can turn an insulating oxide or halide with moments into a metal.", "r²SCAN can give a metal moments that are too large, or that the real one lacks, and can choose the wrong order."], "caution": "Some of these results are doubtful; see the notes after them.", "values": {"magnetic_order": "ferromagnetic", "kind_of_order_is_decided_in_this_method": false, "net_moment_μB_per_formula_unit": 1.0, "magnetisation_T": 0.059, "site_moments_μB": {"Cu": 0.22, "Ti": 0.04}, "spin_polarisation_at_fermi_level_percent": 94, "list_of_orders": [{"order": "parallel spins", "energy_meV_per_magnetic_atom": 0}, {"order": "spins opposed in 2/3 of the Cu–Cu pairs at 3.66 Å and 2/3 at 5.17 Å", "energy_meV_per_magnetic_atom": 1.0}, {"order": "spins opposed in 2/3 of the Cu–Cu pairs at 3.66 Å and half at 5.17 Å", "energy_meV_per_magnetic_atom": 6.3}, {"order": "no moments", "energy_meV_per_magnetic_atom": 12.7}]}, "structure": {"cell": {"a": 7.312}, "sites": [["Cu", "6b", 0, 0.5, 0.5], ["Ti", "8c", 0.25, 0.25, 0.25], ["O", "24g", 0, 0.177, 0.3163]], "relaxed_in": "r²SCAN", "starting_structure": "a calculated one from the Materials Project"}, "ground_state": {"method": "r²SCAN", "program": "dft", "energy_above_hull_meV_per_atom": 62}, "notes_on_the_results": {"notes": ["By their coarse meshes of k-points, the list's energies can be several meV off.", "The magnetic order is undecided, since the lowest states are too close to rank with confidence. One of them has a net moment of 0.3 μB per formula unit, and the values are for another.", "This is the lowest state found from nine collinear starts. The list's distances and energies, per Cu, are from rougher runs with fewer k-points, on the structure relaxed from parallel spins. With the full k-points, and relaxed only where that promised a gain, the best other state lies 1.1 meV per Cu higher.", "The minority spin has a gap of 0.83 eV, with the Fermi level within 0.05 eV of its upper edge."]}}